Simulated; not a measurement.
{"formula": "CaPt3", "space_group": "R-3m", "property": "relaxed structure and formation energy", "method": {"name": "r²SCAN", "program": "our DFT code", "known_error": "On alloys and other crystals with few anions or none in our tests, it missed measured formation enthalpies by 0.05 eV per atom and volumes by 1.5% on average. Its competing phases and elements may have used any of our builds. Put on one zero, their energies agreed within 0.13 meV per atom in nine of ten, but about one magnetic run in fifty ended in another state."}, "notes": ["A learned potential took the relaxation's first steps, and DFT finished it. No distortion of lower symmetry was looked for, except any that an order of spins or orbitals brings, so the crystal may be unstable against one.", "The values with spin–orbit coupling rest on a further run, with no atom moved. All the others leave it out. In our tests on six compounds, our DFT code and VASP differed by 0.01 eV per atom on average in the coupling's effect on the formation energy.", "The hull is built from a list of measured and predicted phases of these elements, in the same method. Most of those were relaxed by a learned potential and then loosely by DFT, which in a few left the potential's cell as it was.", "In our tests the cohesive energies of 22 transition metals missed by 0.4 eV per atom on average, and a compound carries its elements' errors in proportion.", "The states at the Fermi level are averaged over about 0.1 eV.", "A label such as Ca1 counts that element's sites, in the structure's order.", "The formation energy is relative to fcc Ca and fcc Pt.", "Our list of phases has no other structure of this formula, so none was compared."], "values": {"formation_energy_eV_per_atom": -0.824, "energy_above_hull_meV_per_atom": 0, "cohesive_energy_eV_per_atom": 5.61, "band_gap_eV": 0.0, "states_at_fermi_level_per_eV_per_atom": 0.52, "unenhanced_sommerfeld_coefficient_mJ_per_K2_per_mol_of_atoms": 1.23, "density_g_per_cm3": 14.14, "volume_Å3_per_atom": 18.35, "magnetic_order": "none", "formation_energy_with_spin_orbit_eV_per_atom": -0.798, "band_gap_with_spin_orbit_eV": 0.0, "states_at_fermi_level_with_spin_orbit_per_eV_per_atom": 0.55, "dimensions_of_bonding": 3, "is_polar": false, "nearest_neighbours_Å": {"Pt–Pt": 2.66, "Ca–Pt": 3.07}, "neighbours": {"Ca1": "18 Pt (6 at 3.10 and 12 at 3.49 Å) and 2 Ca at 3.72 Å", "Ca2": "12 Pt (6 at 3.07, 3 at 3.18 and 3 at 3.25 Å) and 4 Ca (3 at 3.39 and 1 at 3.72 Å)", "Pt1": "6 Pt at 2.68 Å and 6 Ca at 3.18 Å [icosahedron]", "Pt2": "9 Pt (3 at 2.68, 3 at 2.75 and 3 at 3.10 Å) and 3 Ca at 3.10 Å", "Pt3": "7 Pt at 2.66 to 2.75 Å and 5 Ca (2 at 3.07, 1 at 3.25 and 2 at 3.49 Å) [icosahedron]"}, "lowest_mixture_of_other_formulas": [{"formula": "Ca2Pt7", "space_group": "R-3m", "share_of_atoms": 0.75, "formation_energy_eV_per_atom": -0.75, "structure_is_by_analogy": true}, {"formula": "CaPt2", "space_group": "Fd-3m", "share_of_atoms": 0.25, "formation_energy_eV_per_atom": -1.024, "structure_is_from": "the Materials Project"}], "energy_above_that_mixture_meV_per_atom": -6}, "structure": {"cell": {"a": 5.373, "c": 26.43}, "sites": [["Ca", "3a", 0, 0, 0], ["Ca", "6c", 0, 0, 0.1409], ["Pt", "3b", 0, 0, 0.5], ["Pt", "6c", 0, 0, 0.3322], ["Pt", "18h", 0.1653, 0.8347, 0.249]], "relaxed_in": "r²SCAN", "before_relaxation": {"source": "a calculated one from the Open Quantum Materials Database", "space_group": "R-3m", "cell": {"a": 5.395, "c": 26.61}, "sites": [["Ca", "3a", 0, 0, 0], ["Ca", "6c", 0, 0, 0.1408], ["Pt", "3b", 0, 0, 0.5], ["Pt", "6c", 0, 0, 0.3324], ["Pt", "18h", 0.1653, 0.8347, 0.249]]}}, "notes_on_the_results": {"notes": ["The relaxed crystal is itself among the listed phases, one built by analogy with a form of CaNi₃.", "No lower state came from starting with parallel spins."]}, "run_times": {"relaxation_and_ground_state": ["The learned potential PET-MAD, first guess at the structure, which DFT may not use (12 atoms): 11 s on 4 vCPUs (AMD EPYC).", "Our DFT code, r²SCAN single point, 5 runs (12 atoms): from 10 s (49 k-points, spin-polarised) to 28 s (500 k-points) on 4 vCPUs (AMD EPYC), summing to 99 s.", "Our DFT code, r²SCAN relaxation, 2 runs (12 atoms, 5 steps): 9 s (196 k-points) and 17 s (500 k-points) on 16 vCPUs (AMD EPYC).", "Our DFT code, r²SCAN single point with band energies (12 atoms, 242 k-points, bands at 98 k-points): 12 s on 16 vCPUs (AMD EPYC).", "Our DFT code, r²SCAN single point with density of states (12 atoms, 108 k-points, 864-point k-mesh for the density of states): 10 s on 16 vCPUs (AMD EPYC).", "Our DFT code, r²SCAN+SOC single point with density of states (12 atoms, 108 k-points, 864-point k-mesh for the density of states): 45 s on 16 vCPUs (AMD EPYC).", "Together these used 32 vCPU-minutes."]}}